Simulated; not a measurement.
{"formula": "C6H16Cl4N2Pb", "space_group": "P2_1/c", "property": "spin–orbit splittings at the band edges", "method": {"name": "r²SCAN with spin–orbit coupling", "program": "dft", "known_error": "In our tests on 11 semiconductors with no atom heavier than tellurium, r²SCAN's split-off energies were typically 5% under the measured ones (in Carrier and Wei, arXiv:cond-mat/0403409), while its gaps are usually too narrow, and its spin splittings have had only one test against measurement (Sakano et al., arXiv:1205.3005)."}, "notes": ["The bands, and so the gap, were made self-consistent with spin–orbit coupling, with no atom moved.", "The crystal has an inversion, which with time reversal keeps every level twofold, so no band's spins are split.", "Coordinates of k are in the reciprocal axes of the conventional cell.", "The remaining notes are on the crystal's structure and ground state.", "Another structure of this formula may hold other molecules, as an isomer does, and then isn't a form of the same compound.", "Without spin–orbit coupling, the gap in r²SCAN+rVV10 of a halide of Tl or Pb is typically about 10% too narrow.", "With spin–orbit coupling a gap in r²SCAN+rVV10 is usually too narrow, so it needn't be nearer the real one than the gap without."], "values": {"r²SCAN_gap_without_the_coupling_eV": 3.43, "r²SCAN_gap_with_the_coupling_eV": 2.63, "valence_top_at": "zone-boundary point k = (0.5, 0, 0)", "conduction_bottom_at": "Γ", "valence_spin_splitting_meV": 0, "valence_spin_splitting_coefficient_α_eV_Å": 0, "conduction_spin_splitting_meV": 0, "conduction_spin_splitting_coefficient_α_eV_Å": 0}, "structure": {"cell": {"a": 12.138, "b": 7.413, "c": 8.038, "beta": 110.24}, "sites": [["N", "4e", 0.2145, 0.0073, 0.5352], ["H", "4e", 0.1414, 0.5495, 0.0513], ["H", "4e", 0.2041, 0.4837, 0.9023], ["H", "4e", 0.2211, 0.1391, 0.5822], ["H", "4e", 0.3131, 0.7362, 0.0892], ["H", "4e", 0.3466, 0.0551, 0.8792], ["H", "4e", 0.4227, 0.6613, 0.4092], ["H", "4e", 0.4307, 0.1425, 0.6457], ["H", "4e", 0.489, 0.0707, 0.3239], ["Pb", "2a", 0, 0, 0], ["C", "4e", 0.3203, 0.5966, 0.1312], ["C", "4e", 0.3831, 0.5507, 0.3209], ["C", "4e", 0.4347, 0.001, 0.6816], ["Cl", "4e", 0.0467, 0.6824, 0.2158], ["Cl", "4e", 0.2444, 0.0859, 0.1642]], "relaxed_in": "r²SCAN+rVV10", "starting_structure": "a measured one from the Crystallography Open Database"}, "ground_state": {"method": "r²SCAN+rVV10", "program": "dft", "energy_above_hull_meV_per_atom": 142, "magnetic_order": "none"}, "notes_on_the_results": {"notes": ["Without the coupling, neither edge is a threefold level that lies clear of the other bands, so no split-off energy is given.", "The remaining notes are on the crystal's structure and ground state.", "Another structure of this formula, in space group P2_12_12_1, lies 61 meV per atom below the crystal."]}, "run_times": {"this_property": ["r²SCAN single point, 2 runs (58 atoms): 8 s (12 k-points) and 21 s (75 k-points) on 16 vCPUs (AMD EPYC).", "r²SCAN single point with band energies, 2 runs (58 atoms, 12 k-points): 13 s (bands at 10 k-points) and 15 s (bands at 45 k-points) on 16 vCPUs (AMD EPYC).", "r²SCAN+SOC single point with band energies (58 atoms, 12 k-points, with a search for the band edges over many further k-points): 34 s on 16 vCPUs (AMD EPYC).", "Together these used 24 vCPU-minutes."]}}